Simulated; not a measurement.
{"formula": "Ba8IrPt2Ag", "space_group": "P2/m", "property": "Mössbauer parameters", "of": {"nucleus": "193Ir"}, "method": {"name": "r²SCAN", "program": "dft", "known_error": "These runs use's own PAW data, which differ from the ground state's."}, "notes": ["Spin–orbit coupling is left out, which can move the gradients at and beside Ir and Pt. In our tests it moved some heavy elements' by next to nothing, and Bi's in Bi₂Se₃ by over half."], "values": {"sites": {"Ir": {"isomer_shift_mm_per_s": 3.02, "quadrupole_splitting_mm_per_s": -0.33, "Vzz_1e21_V_per_m2": -2.0, "asymmetry": 0.67, "Vzz_axis": "towards a neighbouring Ba"}}}, "structure": {"cell": {"a": 7.548, "b": 9.355, "c": 7.597, "beta": 90.51}, "sites": [["Ba", "2m", 0.2801, 0, 0.6985], ["Ba", "2n", 0.3022, 0.5, 0.6759], ["Ba", "4o", 0.2138, 0.2309, 0.1921], ["Ir", "1a", 0, 0, 0], ["Pt", "2l", 0.5, 0.2455, 0.5], ["Ag", "1b", 0, 0.5, 0]], "relaxed_in": "r²SCAN", "starting_structure": "a calculated one from the Alexandria database"}, "ground_state": {"method": "r²SCAN", "program": "dft", "energy_above_hull_meV_per_atom": 21, "magnetic_order": "none"}, "notes_on_the_results": {"notes": ["The parameters are for atoms at rest. Velocities are for the γ ray of 73 keV. The splitting has the sign of eQVzz, for the ground level's tabulated quadrupole moment Q of +751 mb (Stone, IAEA, INDC(NDS)-0833, 2021).", "By Löwdin's projections in the DFT code, Ir's d orbitals hold 8.35 electrons, and dxy + dx²−y² − (dxz + dyz)/2 − dz² is 0.00, with z along the axis of Vzz. These counts move charge from anions to cations, so they compare only between sites with like neighbours, and to about 0.03 electron. A positive imbalance makes Vzz more positive, but uneven p orbitals, which aren't counted, often outweigh it.", "The isomer shift is against Ir metal, from the density at the nucleus by a straight line that is fitted to the measured shifts of 7 sites. So few sites make the known error itself unsure, and five of them are complex ions, which we calculated in salts of our own choice."]}, "run_times": {"this_property": ["r²SCAN single point with electric field gradients (12 atoms, 360 k-points): 2.1 min on 4 vCPUs (Intel Xeon).", "r²SCAN single point with electric field gradients on a coarser k-mesh as a check (12 atoms, 160 k-points): 64 s on 4 vCPUs (Intel Xeon).", "r²SCAN single point (12 atoms, 160 k-points): 20 s on 16 vCPUs (AMD EPYC).", "Together these used 18 vCPU-minutes."]}}